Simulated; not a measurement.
{"formula": "CaAgAlF6", "space_group": "P-31c", "property": "Seebeck coefficient against doping and temperature", "of": {"carriers": "electrons"}, "method": {"name": "Boltzmann equation at a constant relaxation time, on r²SCAN's bands with spin–orbit coupling", "program": "The DFT code and BoltzTraP2 26.3.1", "known_error": "In our only tests with gaps over 1 eV in r²SCAN, on three oxides and TiCoSb, whose gaps reach 2.2 eV, it fell short of all 14 measured coefficients, typically by a third. Our checks add no k-points between the lines that a note describes, so a value can occasionally be off by several times what they show, above all where many bands cross near an edge, as in a supercell."}, "notes": ["Each mass is that of one parabolic band with as many electrons and the same conductivity or Seebeck coefficient.", "The values without an axis are for grains of all orientations side by side.", "While one sign of carrier conducts, the coefficient depends on how the relaxation time changes with energy, and not on its length. The second set of values has scattering in proportion to the density of states, which in doped crystals missed measurements by more, nearly always falling short, and sometimes had the wrong sign.", "The highest power factor is sought among the dopings of 10¹⁷ to 10²¹ per cm³ that give the coefficient the carriers' own sign, and leave the Fermi level within 0.5 eV of the gap.", "Doping only moves the Fermi level in the static crystal's bands, which is crude at 10²¹ per cm³. Phonon drag and polarons are left out, and whether the crystal can be so doped or so heated isn't calculated.", "The remaining notes are on the crystal's structure and ground state.", "r²SCAN puts Cu's and Ag's filled d levels too high, so such a compound's gap is typically 1 to 2 eV too narrow, and can close."], "structure": {"cell": {"a": 5.589, "c": 9.226}, "sites": [["Ag", "2b", 0, 0, 0], ["Ca", "2c", "1/3", "2/3", 0.25], ["Al", "2d", "2/3", "1/3", 0.25], ["F", "12i", 0.0593, 0.4028, 0.6401]], "relaxed_in": "r²SCAN", "starting_structure": "a calculated one from the Alexandria database"}, "values": {"net_doping_per_cm3": [1e+18, 1e+19, 1e+20, 1e+21], "seebeck_coefficient_microvolt_per_K": {"300 K": [-431, -238, -83, null], "600 K": [-521, -325, -145, null], "900 K": [-574, -377, -190, null]}, "seebeck_coefficient_with_scattering_by_density_of_states_microvolt_per_K": {"300 K": [-386, -197, null, null], "600 K": [-474, -279, -107, null], "900 K": [-526, -329, -146, null]}, "seebeck_coefficient_by_axis_microvolt_per_K": {"a": {"300 K": [-431, -238, -83, null], "600 K": [-521, -325, -145, null], "900 K": [-574, -377, -189, null]}, "c": {"300 K": [-431, null, null, null], "600 K": [-521, -325, -145, null], "900 K": [-575, -378, -190, null]}}, "conductivity_over_relaxation_time_1e18_per_ohm_m_s": {"300 K": [0.045, 0.45, 4.4, null], "600 K": [0.044, 0.44, 4.3, null], "900 K": [0.043, 0.43, 4.2, null]}, "conductivity_over_relaxation_time_by_axis_1e18_per_ohm_m_s": {"a": {"300 K": [0.045, 0.45, 4.4, null], "600 K": [0.044, 0.44, 4.3, null], "900 K": [0.043, 0.43, 4.2, null]}, "c": {"300 K": [0.045, null, 4.4, null], "600 K": [0.044, 0.44, 4.3, null], "900 K": [0.043, 0.43, 4.2, null]}}, "fermi_level_above_the_conduction_band_bottom_eV": {"300 K": [-0.06, 0.0, 0.12, null], "600 K": [-0.18, -0.06, 0.1, null], "900 K": [-0.32, -0.14, 0.07, null]}, "conductivity_mass_in_electron_masses": {"300 K": [0.62, 0.63, 0.64, null], "600 K": [0.64, 0.64, 0.65, null], "900 K": [0.66, 0.66, 0.67, null]}, "seebeck_mass_in_electron_masses": {"300 K": [0.62, 0.62, 0.62, null], "600 K": [0.62, 0.62, 0.62, null], "900 K": [0.63, 0.63, 0.63, null]}, "highest_power_factor_over_relaxation_time_1e10_W_per_m_K2_s": {"300 K": 3.3, "600 K": 9.1, "900 K": 16}, "doping_at_that_power_factor_per_cm3": {"300 K": 4e+19, "600 K": 1e+20, "900 K": 2e+20}, "seebeck_coefficient_at_that_power_factor_microvolt_per_K": {"300 K": -133, "600 K": -135, "900 K": -133}, "gap_of_these_bands_eV": 3.46}, "ground_state": {"method": "r²SCAN", "program": "dft", "energy_above_hull_meV_per_atom": 61, "magnetic_order": "none"}, "notes_on_the_results": {"notes": ["The bands have a gap of 3.46 eV, against a gap of 3.55 eV without spin–orbit coupling.", "Within 0.3 eV of their bottom, the conduction bands have minima at Γ (one valley).", "The sums count the calculated bands' states within 1.2 eV of the band edges, with BoltzTraP2's limit on the Fermi function's argument (fd._FD_XMAX) set to 60. For the second set, our script finds the mean squared velocity at each energy in bins of 0.005 meV, on up to eight randomly shifted k-meshes.", "BoltzTraP2 interpolated the bands from 150 k-points that symmetry leaves distinct, and misses further points near the edges by about 2 meV. The crystal's lattice planes lie up to 9.2 Å apart, so each k-point near a band edge was put on a line of 16 across the zone, at right angles to those planes. As a check, the sums were repeated with lines of half as many, and with a Fourier series that is smoother from one line to the next, each time with other random shifts. That changes the given tables of Seebeck coefficients and conductivities by 5% or less, with a coefficient's size taken as at least 86 μV/K and at most 500. Any that it changes by over 5%, or doesn't give, is null, as is an axis's coefficient wherever its conductivity is. So is any mass or power factor that rests on one, or itself changes by over 10%, or whose best doping isn't settled.", "A Seebeck coefficient is also null where the Fermi level would lie over 0.5 eV beyond the gap, which wasn't calculated."]}, "run_times": {"this_property": ["r²SCAN+SOC single point with band energies, 2 runs (18 atoms, 48 k-points): 23 s (bands at 28 k-points) and 28 s (bands at 52 k-points) on 16 vCPUs (Intel Xeon).", "r²SCAN+SOC single point with band energies (18 atoms, 48 k-points, bands at 112 k-points): 2.1 min on 16 vCPUs (Intel Xeon).", "BoltzTraP2, band interpolation and Boltzmann transport, 3 runs (18 atoms, 12 bands): from 20 s to 26 s (both of those: 150 irreducible k-points) on 4 vCPUs (Intel Xeon), summing to 70 s.", "BoltzTraP2, band interpolation and search for valleys (18 atoms, 12 bands, 44 irreducible k-points): 3 s on 4 vCPUs (AMD EPYC).", "Together these used 53 vCPU-minutes."]}}